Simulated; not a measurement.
{"formula": "AgZnInSe3", "space_group": "Cm", "property": "phonon spectrum", "method": {"name": "harmonic phonons by finite displacements in r²SCAN+rVV10", "program": "The DFT code for the forces and phonopy 4.13 for the interpolation, with our own scripts for the force constants and sums", "known_error": "In our tests of r²SCAN on insulators without moments, the highest optical frequency at Γ, without any longitudinal shift, was typically 1.3% from the measured one (91 crystals) and the entropy at 298 K 1.2% (62), with nine in ten within about 6 and 4%, but one soft polar mode was 30% too low."}, "notes": ["The force constants are from frozen waves at 6 distinct wavevectors, on a superlattice that is at least 8 Å across.", "The LO–TO splitting is from Born charges and ε∞ found by perturbation theory with r²SCAN.", "The optical frequencies at Γ are without the shift of the longitudinal modes.", "The sums over the modes are given whether or not the crystal survives to each temperature, and leave out anharmonicity and thermal expansion.", "An instability between the calculated wavevectors could be missed, as could a weak one to a uniform strain.", "The Debye temperature is that of a Debye spectrum with the same mean frequency, and can lie far from the usual one, which rests on the sound waves.", "The dispersion's lines are in the reciprocal axes of the conventional cell, and run from Γ up to the wave that doubles the primitive cell. A point with * is interpolated, which is least sure for the lowest branches, and can make a real mode imaginary. At ζ = 0 the longitudinal modes have their shift for that direction. On a superlattice under 10 Å across, a low mode with * can be off by half or more, as one was in our test of HfVGe. Here the interpolation may well make the lowest modes too soft.", "Wavevectors q are in the reciprocal axes of the conventional cell.", "The remaining notes are on the crystal's structure and ground state.", "r²SCAN+rVV10 puts Cu's and Ag's filled d levels too high, so such a compound's gap is typically 0.6 to 1.1 eV too narrow, and can close."], "caution": "Some of these results are doubtful; see the notes after them.", "structure": {"cell": {"a": 13.861, "b": 4.132, "c": 5.985, "beta": 115.6}, "sites": [["Ag", "2a", 0, 0, 0], ["Zn", "2a", 0.3405, 0, 0.3465], ["In", "2a", 0.6696, 0, 0.6629], ["Se", "2a", 0.1792, 0, 0.9424], ["Se", "2a", 0.496, 0, 0.2661], ["Se", "2a", 0.8344, 0, 0.5642]], "relaxed_in": "r²SCAN+rVV10", "starting_structure": "a calculated one, made by putting other elements into a structure from the Materials Project or the Crystallography Open Database and relaxing it with the learned potential PET-OMat"}, "values": {"has_imaginary_modes": false, "highest_frequency_cm-1": 250, "optical_frequencies_at_gamma_cm-1": [28, 56, 58, 68, 126, 134, 149, 155, 178, 190, 192, 200, 209, 220, 234], "highest_longitudinal_frequency_at_gamma_cm-1": 250, "frequencies_at_zone_boundary_cm-1": {"q = (1, 0, 0)": [22, 29, 34, 49, 50, 54, 86, 99, 137, 149, 156, 183, 190, 198, 201, 215, 226, 245], "q = (1, 0, 1/2)": [23, 32, 42, 48, 48, 50, 96, 107, 128, 149, 160, 173, 190, 200, 201, 220, 228, 235], "q = (0, 0, 1/2)": [24, 32, 41, 48, 48, 51, 91, 110, 129, 149, 164, 170, 190, 200, 203, 219, 228, 234], "q = (1/2, 1/2, 1/2)": [31, 33, 43, 59, 63, 68, 121, 127, 138, 166, 170, 179, 194, 197, 201, 209, 219, 231], "q = (1/2, 1/2, 0)": [32, 37, 46, 55, 62, 70, 114, 123, 140, 169, 172, 179, 196, 198, 199, 215, 221, 229]}, "dispersion_cm-1": {"(ζ, 0, 0)": {"ζ = 0": [0, 0, 0, 28, 56, 58, 68, 126, 134, 149, 155, 184, 190, 198, 200, 210, 221, 250], "ζ = 1/4*": [8, 15, 25, 28, 56, 56, 66, 125, 135, 149, 155, 183, 189, 197, 200, 212, 221, 249], "ζ = 1/2*": [14, 27, 29, 47, 53, 53, 63, 119, 136, 149, 155, 183, 189, 197, 201, 214, 222, 248], "ζ = 3/4*": [20, 29, 33, 48, 51, 56, 73, 109, 137, 149, 156, 183, 189, 198, 201, 215, 224, 246], "ζ = 1": [22, 29, 34, 49, 50, 54, 86, 99, 137, 149, 156, 183, 190, 198, 201, 215, 226, 245]}, "(0, ζ, 0)": {"ζ = 0": [0, 0, 0, 28, 57, 58, 68, 126, 133, 154, 155, 178, 192, 197, 209, 220, 222, 234], "ζ = 1/4*": [26, 29, 38, 49, 59, 73, 85, 129, 134, 155, 166, 180, 186, 200, 207, 217, 222, 230], "ζ = 1/2*": [33, 38, 44, 55, 62, 70, 111, 131, 136, 170, 172, 178, 194, 199, 200, 214, 221, 229], "ζ = 3/4*": [23, 30, 38, 45, 61, 75, 103, 114, 131, 158, 163, 179, 192, 199, 207, 213, 223, 237], "ζ = 1": [22, 29, 34, 49, 50, 54, 86, 99, 137, 149, 156, 183, 190, 198, 201, 215, 226, 245]}, "(0, 0, ζ)": {"ζ = 0": [0, 0, 0, 28, 56, 58, 68, 127, 134, 149, 157, 181, 190, 194, 200, 220, 224, 240], "ζ = 1/8*": [11, 13, 28, 29, 56, 57, 65, 127, 133, 149, 157, 180, 190, 197, 200, 219, 225, 239], "ζ = 1/4*": [19, 25, 32, 51, 53, 54, 59, 125, 131, 149, 158, 178, 190, 200, 200, 218, 226, 237], "ζ = 3/8*": [23, 32, 38, 47, 50, 54, 77, 117, 129, 149, 161, 174, 190, 200, 202, 218, 228, 235], "ζ = 1/2": [24, 32, 41, 48, 48, 51, 91, 110, 129, 149, 164, 170, 190, 200, 203, 219, 228, 234]}}, "density_of_states": {"bin_width_cm-1": 20, "percent_of_modes": [1, 13, 13, 7, 2, 4, 9, 5, 11, 11, 13, 10, 1]}, "mean_frequency_cm-1": 133, "mean_frequency_by_element_cm-1": {"Ag": 76, "Zn": 141, "In": 124, "Se": 152}, "debye_temperature_of_the_mean_frequency_K": 255, "widest_gap_cm-1": 9, "branch_groups": [{"branches": 9, "range_cm-1": [0, 140], "kinetic_energy_percent": {"Se": 34, "Ag": 29, "In": 20, "Zn": 17}}, {"branches": 9, "range_cm-1": [149, 250], "kinetic_energy_percent": {"Se": 66, "Zn": 16, "In": 13}}], "zero_point_energy_meV_per_atom": 24.7, "vibrational_free_energy_meV_per_atom": {"50 K": 23, "100 K": 16, "200 K": -11, "298 K": -49, "600 K": -209, "1000 K": -482}, "vibrational_entropy_J_per_K_mol_atoms": {"50 K": 8.3, "100 K": 18.1, "200 K": 32.5, "298 K": 41.8, "600 K": 58.9, "1000 K": 71.5}, "isochoric_heat_capacity_J_per_K_mol_atoms": {"50 K": 10.4, "100 K": 18.0, "200 K": 22.7, "298 K": 23.9, "600 K": 24.7, "1000 K": 24.8}, "isochoric_specific_heat_at_298_K_J_per_g_K": 0.273, "mean_on_site_force_constant_N_per_m": {"Ag": 53, "Zn": 95, "In": 141, "Se": 127}, "rms_displacement_along_one_axis_at_298_K_Å": null, "rms_displacement_along_one_axis_at_0_K_Å": null, "rms_displacement_by_axis_at_298_K_Å": null}, "ground_state": {"method": "r²SCAN+rVV10", "program": "dft", "energy_above_hull_meV_per_atom": 18, "magnetic_order": "none"}, "notes_on_the_results": {"notes": ["No mode is imaginary at the wavevectors that were calculated. Between them the interpolation dips to 7i cm⁻¹ in a few modes, which is probably its own error. Calculated directly at q = (1/8, 1/8, −1/8), where it gave 6i, the lowest mode is 17 cm⁻¹.", "The zone's boundary is listed only where a wave doubles the cell. The softest mode there has 68% of its kinetic energy on Ag and 32% on Se, and moves the atoms mostly along b. Ag moves furthest.", "The displacements are unsettled and may be far off, and the sums at 50 to 200 K are less sure than the rest, since they rest on the longest waves, which the interpolation makes too soft."]}, "run_times": {"this_property": ["r²SCAN+rVV10 single point (6 atoms, 384 k-points): 38 s on 4 vCPUs (AMD EPYC).", "r²SCAN+rVV10 single point, 115 runs: from 12 s (6 atoms, 384 k-points) to 3.8 min (48 atoms, 60 k-points) on 16 vCPUs (AMD EPYC), summing to 1.7 h.", "r²SCAN DFPT permittivity and Born charges with their ground state (6 atoms, 243 k-points, further k-points of its own for the field's response): 76 s on 16 vCPUs (AMD EPYC).", "phonopy, phonon spectrum and thermal properties from given force constants (6 atoms): 2 s on 4 vCPUs (Intel Xeon).", "phonopy, phonon density of states from given force constants (6 atoms): 2 s on 4 vCPUs (Intel Xeon).", "phonopy, phonon dispersion from given force constants (6 atoms): 1 s on 4 vCPUs (Intel Xeon).", "Together these used 28 vCPU-hours."]}}